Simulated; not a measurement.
{"step": "CH3OH* → CH3* + OH*", "covered_by": "CH2CHCHCH2*, 2 in the cell, or 1.8 a nm²", "face": "Mo(110)", "about": "Part of a network of reactions for the thermal atomic layer deposition of Mo on itself. The slab was cut from the crystal at rev-vdW-DF2's lattice (a = 3.149 Å), and is 6.7 Å thick, with its lowest 50% of atoms held. In rev-vdW-DF2's tests of this slab with Cl, CO and an adatom, a finer k-mesh than the energies' moved an energy of adsorption by up to 0.03 eV (1.5%), a wider cell (where the site was the same) by 0.02 eV (0.8%), and more held layers by 0.02 eV (0.9%), where the percentages are of those energies' mean size. ", "method": "Plane-wave PAW DFT in our DFT code. rev-vdW-DF2 made the structures and vibrations, from starts that learned potentials proposed, and r²SCAN+rVV10, optB88-vdW and RPBE are single points on those structures. optB88-vdW is close kin to rev-vdW-DF2, so their agreement shows little. RPBE has no dispersion, so it binds large fragments too weakly, to the slab and to each other. A star marks what is adsorbed. Energies are electronic, with no zero-point energy unless they say so. PET-MAD ran with D3 dispersion. The slab is Mo64, with its lowest 32 atoms held, in a cell of 1.12 nm² by 25 Å, with a dipole correction. Its k-mesh is 2×2 shifted for structures and 3×3 for energies, which are extrapolated from a Gaussian smearing of 0.2 eV. Each energy had a search for lower electronic states. rev-vdW-DF2's also tested for a magnet, and the other methods have spin only where it found one. In a bond or a structure the slab's atoms are marked (s) and the layer's (l), and z is from the slab's highest atom under the layer alone. Atoms count as bonded within 1.22 times the sum of their covalent radii plus 0.1 Å, and hollows of different stacking aren't told apart. Wavenumbers are with the slab held still, so by the reduced mass the stretch of a bond to one of its atoms is too low, by up to about half where that atom is much the lighter. The layer is held still too, so the stretch of a heavy atom's bond to one of its light atoms can be several times too low. The layer's copies are spectators, and whatever the equation names is added to them. Every structure has that same count, which stay whole on the slab but are arranged anew, and its energy is taken against the layer alone, as its own search arranged it, which needn't be the lowest way. What is added can squeeze the spectators into the rest of a small cell, which can cost more than on a wide face at this coverage. Only a metal atom that is added, bare or in a complex, may bond to spectators, and not if one of its ligands is their like. Any other bond to one counts as another species, and so as another step. Whether such a layer would form, or last at a process's temperature, isn't tested here. Each reactant and product is at its lowest found, in a cell of its own with the whole layer.", "the_layer_alone_in_rev-vdW-DF2": {"copies_by_their_bonds": {"C to 2 Mo (×4); H to 1 Mo": 1, "C to 1 Mo; C to 2 Mo (×2); C to 3 Mo; H to 1 Mo (×2)": 1}}, "search": "The learned potential PET-MAD began 18 scans and 40 guesses with the bonds half made, tried tops in 112 further arrangements of the spectators, and refined the lowest. DFT tried 3 of its lowest paths, and a lower one may exist. Moves between sites, of the spectators too, are taken to be faster than the step.", "known_errors": ["Against 15 barriers of small molecules on Ru, Rh, Ir and NiAl, derived from measurements (three are those of functionals that match molecular beams, one of them RPBE), the mean absolute error was 0.41 eV (46% of the mean size) in rev-vdW-DF2, 0.50 (55%) in r²SCAN+rVV10, 0.35 (39%) in optB88-vdW and 0.16 (18%) in RPBE. On average rev-vdW-DF2 put the 7 from the gas 0.56 eV (77%) too low, the 5 splittings on the surface 0.29 eV (31%) too low and the 3 recombinations 0.28 eV (22%) too high. In rev-vdW-DF2, 29 differences between them of over 0.2 eV (0.87 on average) were 58% off, and 86% had the right sign. So rev-vdW-DF2 missed our pass mark (0.2 eV and 25%, with differences under 50% off and 85% right in sign). RPBE met it. Trends between faces are barely tested. No measured case had a halogen, a precursor or a large ligand, or was on Mo or a silicide.", "That check is of clean faces. Among spectators only two values were checked, water's binding among O on Ru and CO's barrier to burning among O on Rh (with 0.44 of a layer, against the measured 0.5), and the mean absolute error was 0.18 eV (20% of the mean size) in rev-vdW-DF2, 0.33 (37%) in r²SCAN+rVV10, 0.18 (21%) in optB88-vdW and 0.27 (30%) in RPBE. These are too few for a pass.", "A lower arrangement may exist. A fragment that is no step's reactant has seldom had such a start.", "Of 161 random states and tops on covered faces, a search twice as long from another seed found one lower by over 0.1 eV for 29 (18%), by 1.12 eV at most, and only a higher one for 25. It found one for 1 of the 2 that had none.", "In 14 random cases with no spin in the narrower cells, VASP's r²SCAN+rVV10 gave the saddles' heights over their two ends within 0.008 eV of this program's on average (1.0% of their mean size), and 0.04 eV at worst."], "outcome": "The top is a saddle that was converged on DFT's forces, with a negative curvature along its mode. DFT relaxations from its two sides gave the structures before and after it. Those could stop at 0.05 eV/Å, so either may be a shelf and no true minimum.", "top_above_the_reactants_eV": {"covered": {"rev-vdW-DF2": 0.99, "r²SCAN+rVV10": 0.99, "optB88-vdW": 0.94, "RPBE": 1.0, "range": "0.06 eV, 6% of their mean size (0.05 eV without RPBE)"}, "clean": {"rev-vdW-DF2": 1.03, "r²SCAN+rVV10": 1.15, "optB88-vdW": 1.02, "RPBE": 1.25}}, "top_above_the_free_molecule_eV": {"covered": {"rev-vdW-DF2": 0.27, "r²SCAN+rVV10": 0.15, "optB88-vdW": 0.18, "RPBE": 0.96, "range": "0.81 eV, 208% of their mean size (0.12 eV without RPBE)", "signs": "agree"}, "clean": {"rev-vdW-DF2": 0.19, "r²SCAN+rVV10": 0.19, "optB88-vdW": 0.15, "RPBE": 0.98}}, "top_above_the_products_eV": {"covered": {"rev-vdW-DF2": 2.92, "r²SCAN+rVV10": 3.17, "optB88-vdW": 2.8, "RPBE": 2.54, "range": "0.63 eV, 22% of their mean size (0.37 eV without RPBE)"}, "clean": {"rev-vdW-DF2": 2.99, "r²SCAN+rVV10": 3.33, "optB88-vdW": 2.93, "RPBE": 2.82}}, "reaction_energy_eV": {"covered": {"rev-vdW-DF2": -1.93, "r²SCAN+rVV10": -2.18, "optB88-vdW": -1.86, "RPBE": -1.53, "range": "0.65 eV, 35% of their mean size (0.32 eV without RPBE)", "signs": "agree"}, "clean": {"rev-vdW-DF2": -1.97, "r²SCAN+rVV10": -2.18, "optB88-vdW": -1.91, "RPBE": -1.57}}, "rise_of_the_top_from_the_clean_face_eV": {"rev-vdW-DF2": 0.09, "r²SCAN+rVV10": -0.03, "optB88-vdW": 0.03, "RPBE": -0.02, "range": "0.12 eV, of values near zero (0.12 eV without RPBE)", "signs": "too near zero to tell"}, "rates": {"about": "By transition-state theory, at kT/h over the highest in free energy of the top and the two sides, with no tunnelling, diffusion or count of equivalent paths. Where two fragments meet, a constant is per site, and is to be multiplied by both coverages. The adsorbate's atoms vibrate harmonically on a rigid slab, with imaginary modes and those under 50 cm⁻¹ raised to that, which understates the entropy of what is loosely bound. They leave out the layer's own vibrations and the entropy of its arrangements.", "°C": [200, 300, 400], "forward": {"rev-vdW-DF2_zero_point_change_to_the_top_eV": -0.16, "rev-vdW-DF2_prefactor_over_the_top_at_300_°C_per_s": "2.7e+13", "log10_rate_constant_per_s": {"rev-vdW-DF2": [4.4, 6.1, 7.3], "r²SCAN+rVV10": [4.5, 6.2, 7.4], "optB88-vdW": [5.0, 6.6, 7.7], "RPBE": [4.3, 6.0, 7.2], "range": [0.7, 0.6, 0.5], "range_without_RPBE": [0.6, 0.5, 0.4]}}, "backward": {"rev-vdW-DF2_zero_point_change_to_the_top_eV": -0.01, "rev-vdW-DF2_prefactor_over_the_top_at_300_°C_per_s": "2.6e+14", "log10_rate_constant_per_s": {"rev-vdW-DF2": [-16.8, -11.2, -7.3], "r²SCAN+rVV10": [-19.4, -13.4, -9.2], "optB88-vdW": [-15.4, -10.1, -6.4], "RPBE": [-12.6, -7.8, -4.4], "range": [6.8, 5.6, 4.8], "range_without_RPBE": [4.0, 3.3, 2.8]}}, "from_the_gas": {"about": "Of an ideal gas that is trapped at every collision, and then either leaves or takes this step, on 15 sites a nm². It assumes a free way to where the path begins, which may be a ready hole in the layer, so the real chance may be orders of magnitude lower.", "collisions_per_site_and_s_at_10_Pa": [14000.0, 13000.0, 12000.0], "log10_chance_per_collision_if_the_way_in_is_free": {"rev-vdW-DF2": [-4.8, -4.3, -3.9], "r²SCAN+rVV10": [-3.6, -3.3, -3.0], "optB88-vdW": [-3.8, -3.5, -3.2], "RPBE": [-12.2, -10.4, -9.1], "range": [8.6, 7.1, 6.1], "range_without_RPBE": [1.2, 1.0, 0.9]}}}, "in_rev-vdW-DF2": {"apart": {"CH3OH*": "O to 1 Mo", "CH3*": "C to 3 Mo", "OH*": "O to 3 Mo"}, "along_the_path": {"before": {"eV_against_the_top_on_the_structures_mesh": -0.82, "parting_C1–O5_Å": 1.46, "bonded": "O to 2 Mo"}, "top": {"eV_against_the_top_on_the_structures_mesh": 0.0, "parting_C1–O5_Å": 2.1, "bonded": "O to 2 Mo"}, "after": {"eV_against_the_top_on_the_structures_mesh": -2.49, "parting_C1–O5_Å": 3.09, "bonded": "C to 3 Mo; O to 2 Mo"}}, "at_the_top": {"bonds_to_the_slab_Å": {"O5–Mo(s)": [2.19, 2.22]}, "own_bonds_Å": {"C1–H2": 1.09, "C1–H3": 1.09, "C1–H4": 1.09, "O5–H6": 0.98}, "bader_charge_e": -0.46, "bader_charges_e": {"C1": -0.01, "H2": 0.04, "H3": 0.03, "H4": 0.04, "O5": -1.08, "H6": 0.52}, "work_function_eV": {"the_layer_alone": 3.86, "with_it": 3.64}, "moment_of_the_cell_μB": 0.54, "wavenumbers_cm-1": "407i 55 78 89 173 242 317 538 556 587 709 835 1356 1357 2992 3153 3180 3487", "to_the_nearest_spectators_Å": ["H6–H(l) 2.35", "H4–H(l) 3.19"], "structure_Å": "C1 0.00 0.00 3.28; H2 1.08 -0.09 3.40; H3 -0.56 0.62 3.98; H4 -0.53 -0.81 2.78; O5 0.00 1.34 1.67; H6 -0.01 2.20 2.14; Mo(s) 1.37 1.32 -0.08; Mo(s) -1.35 1.40 -0.07; H(l) 0.09 4.54 2.08; H(l) -3.67 -0.83 2.21"}}, "doubts": ["The barrier to getting through the layer from the gas has no estimate here, and may be what limits this step."], "run_times": ["a search for a fragment's layers with the learned potential PET-MAD (114 atoms): 840 s on 16 vCPUs (AMD EPYC).", "anneals by molecular dynamics, and relaxations with a learned potential, and not DFT (84 atoms): 120 s on one shared H100.", "relaxations with a learned potential, and not DFT (84 atoms): 2 s on one shared H100.", "rev-vdW-DF2 relaxation of a slab in our DFT code, 4 runs (84 atoms): 75 to 103 s each on 16 vCPUs (AMD EPYC).", "rev-vdW-DF2 single point on a slab in our DFT code, with a search for lower electronic states, 4 runs (84 to 90 atoms): 36 to 1,236 s each on 16 vCPUs (AMD EPYC, Intel Xeon).", "a search for a fragment's poses with the learned potential PET-MAD (70 atoms): 112 s on 16 vCPUs (AMD EPYC).", "a search for a step's saddles with the learned potential PET-MAD, 2 runs (70 to 90 atoms): 973 to 2,546 s each on 16 vCPUs (AMD EPYC).", "a search for a fragment's poses among spectators with the learned potential PET-MAD (90 atoms): 295 s on 16 vCPUs (AMD EPYC).", "rev-vdW-DF2 search for a saddle and its ends in our DFT code, with the learned potential PET-MAD choosing the steps, 2 runs (90 atoms): 1,191 to 1,938 s each on 16 vCPUs (AMD EPYC, Intel Xeon).", "r²SCAN+rVV10 single point on a slab in our DFT code, with a search for lower electronic states, 3 runs (84 to 90 atoms): 217 to 649 s each on 16 vCPUs (AMD EPYC, Intel Xeon).", "optB88-vdW single point on a slab in our DFT code, with a search for lower electronic states, 3 runs (84 to 90 atoms): 94 to 336 s each on 16 vCPUs (AMD EPYC).", "RPBE single point on a slab in our DFT code, with a search for lower electronic states, 3 runs (84 to 90 atoms): 46 to 277 s each on 16 vCPUs (AMD EPYC, Intel Xeon).", "rev-vdW-DF2 force constants of an adsorbate by finite differences in our DFT code, 2 runs (90 atoms): 880 to 4,077 s each on 16 vCPUs (AMD EPYC, Intel Xeon)."]}